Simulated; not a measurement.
{"formula": "C5H12Cl2N4OZn", "space_group": "P-1", "property": "effective masses", "method": {"name": "r²SCAN+rVV10 without spin–orbit coupling or phonons, as the bare bands' conductivity masses, averaged over each edge's carriers at 300 K", "program": "The DFT code and BoltzTraP2 26.3.1"}, "notes": ["A carrier's mass is the harmonic mean over directions.", "The distance to the next band is the least at one k-point, among the states within 0.1 eV of the edge.", "A density-of-states mass gives the effective density of states at 300 K, and can lie under the conductivity mass where a band isn't parabolic.", "Coordinates of k are in the reciprocal axes of the conventional cell.", "The remaining notes are on the crystal's structure and ground state.", "In a crystal of molecules, the gap in r²SCAN+rVV10 was typically 35 to 45% narrower than by G₀W₀ in our tests."], "values": {"electron_mass_mₑ": 5.1, "electron_masses_by_direction_mₑ": {"at 10° from [011]": 2.4, "at 5° from a": 10, "at 14° from [01−1]": 14}, "electron_density_of_states_mass_mₑ": 6.6, "effective_density_of_conduction_states_at_300_K_per_cm3": 4.2e+20, "conduction_bottom_at": "near k = (−0.33, 0.33, 0.08)", "distance_to_the_next_conduction_band_eV": 0.06, "hole_mass_mₑ": 9.5, "hole_masses_by_direction_mₑ": {"at 4° from [111]": 4.8, "at 18° from [1−11]": 13, "at 12° from [10−1]": 40}, "hole_density_of_states_mass_mₑ": 8.2, "effective_density_of_valence_states_at_300_K_per_cm3": 5.9e+20, "valence_top_at": "zone-boundary point k = (0, 0, 0.5)", "distance_to_the_next_valence_band_eV": 0.01}, "structure": {"cell": {"a": 7.413, "b": 7.856, "c": 8.944, "alpha": 101.71, "beta": 93.62, "gamma": 89.65}, "sites": [["Zn", "2i", 0.189, 0.2515, 0.1211], ["C", "2i", 0.2487, 0.1033, 0.5827], ["C", "2i", 0.2431, 0.2955, 0.8283], ["C", "2i", 0.2263, 0.6939, 0.2963], ["C", "2i", 0.2659, 0.6464, 0.1315], ["C", "2i", 0.3036, 0.4192, 0.6059], ["O", "2i", 0.2762, 0.4599, 0.9064], ["N", "2i", 0.1834, 0.1795, 0.8978], ["N", "2i", 0.231, 0.4855, 0.0626], ["N", "2i", 0.2831, 0.2728, 0.6814], ["N", "2i", 0.3317, 0.7668, 0.0654], ["H", "2i", 0.1044, 0.082, 0.5515], ["H", "2i", 0.1574, 0.0597, 0.8322], ["H", "2i", 0.1428, 0.8103, 0.3144], ["H", "2i", 0.1555, 0.5886, 0.3311], ["H", "2i", 0.1721, 0.4618, 0.5653], ["H", "2i", 0.3177, 0.0996, 0.4782], ["H", "2i", 0.3005, 0.0004, 0.6385], ["H", "2i", 0.3706, 0.5283, 0.6831], ["H", "2i", 0.3519, 0.7233, 0.3675], ["H", "2i", 0.3608, 0.888, 0.1272], ["H", "2i", 0.3589, 0.7425, 0.9537], ["H", "2i", 0.384, 0.3754, 0.5075], ["Cl", "2i", 0.0314, 0.7768, 0.7327], ["Cl", "2i", 0.4527, 0.1668, 0.2286]], "relaxed_in": "r²SCAN+rVV10", "starting_structure": "a measured one from the Crystallography Open Database"}, "ground_state": {"method": "r²SCAN+rVV10", "program": "dft", "energy_above_hull_meV_per_atom": 205, "magnetic_order": "none"}, "notes_on_the_results": {"notes": ["The remaining notes are on the crystal's structure and ground state.", "Its volume ends 9% smaller than in the measured structure from which it began. The calculation leaves out thermal and zero-point expansion."], "on_the_method": {"known_error": "We have no test on crystals of molecules or on bands as narrow as its electrons' and holes', whose masses depend strongly on the functional, and whose real carriers often hop as small polarons."}}, "run_times": {"this_property": ["r²SCAN+rVV10 single point with band energies, 6 runs (50 atoms, 18 k-points): from 6 s (bands at 1 k-point) to 35 s (bands at 320 k-points) on 16 vCPUs, summing to 2.3 min.", "BoltzTraP2, band interpolation and Boltzmann transport (50 atoms, 7 bands, 371 irreducible k-points): 6 s on 4 vCPUs (Intel Xeon).", "Together these used 37 vCPU-minutes."]}}